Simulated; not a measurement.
{"formula": "BaNi2P4", "space_group": "I4/mmm", "property": "electric field gradients and quadrupole couplings", "method": {"name": "r²SCAN", "program": "our DFT code", "known_error": "In our tests on 74 crystals, 83 quadrupole couplings of various elements lay typically 10% from the measured ones, and within 25% four times in five, though small ones can be far off."}, "notes": ["The gradients are for atoms at rest. Vzz is the tensor's principal value of largest size. A coupling is the size of eQVzz/h, for the isotope's tabulated quadrupole moment Q (Stone, IAEA, INDC(NDS)-0833, 2021).", "The gradient at Ni is less sure than the known error says. In our repeats of gradients over 0.3 × 10²¹ V/m² that passed our other checks, our DFT code's and VASP's sizes differed by over a quarter at 17 of 48 sites of Ni and 12 of 44 of Ir, against 4% of all others."], "caution": "Some of these results are doubtful; see the notes after them.", "values": {"sites": {"Ba": {"Vzz_1e21_V_per_m2": -6.51, "asymmetry": 0.0, "Vzz_axis": "along c", "isotope": "137Ba", "quadrupole_coupling_size_MHz": 37.1, "highest_NQR_line_MHz": 18.6}, "Ni": {"Vzz_1e21_V_per_m2": -0.09, "asymmetry": 0.0, "isotope": "61Ni", "quadrupole_coupling_size_MHz": 0.365, "highest_NQR_line_MHz": 0.182}, "P": {"Vzz_1e21_V_per_m2": 7.2, "asymmetry": 0.78}}}, "structure": {"cell": {"a": 6.538, "c": 5.744}, "sites": [["Ba", "2a", 0, 0, 0], ["Ni", "4d", 0, 0.5, 0.25], ["P", "8j", 0.257, 0.5, 0]], "relaxed_in": "r²SCAN", "starting_structure": "a calculated one from the Materials Project"}, "ground_state": {"method": "r²SCAN", "program": "our DFT code", "energy_above_hull_meV_per_atom": 0, "magnetic_order": "none"}, "notes_on_the_results": {"notes": ["At Ni and P, a coarser mesh of k-points may change the gradient by up to a quarter, or by 0.04 × 10²¹ V/m² where it is small."]}, "run_times": {"this_property": ["Our DFT code, r²SCAN single point with electric field gradients (7 atoms, 15×15×15 k-mesh): 7 s on 16 vCPUs (AMD EPYC).", "Our DFT code, r²SCAN single point with electric field gradients (7 atoms, 1,536 k-points): 10 s on 4 vCPUs (AMD EPYC).", "Together these used 2.5 vCPU-minutes."]}}